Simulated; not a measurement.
{"formula": "Ra2PrBiO6", "space_group": "R-3", "property": "band gap", "method": {"name": "HSE06, without phonons or spin–orbit coupling, but for the values that name the coupling", "program": "our DFT code", "known_error": "In our tests on six semiconductors with 4f electrons in the core, HSE06's gap was narrower than the measured one, mostly an edge of absorption, by 0.35 eV on average and by up to 0.6."}, "notes": ["Real 4f levels can lie within the gap, and absorb light below it.", "Coordinates of k are in the reciprocal axes of the conventional cell.", "The remaining notes are on the crystal's structure and ground state.", "Nearly all the compounds of Ra from which the hull is built are copies of like elements' compounds, so a missing competing phase is likelier than usual.", "Pr is calculated as trivalent, with its 4f electrons held in the core, so their moment and levels are left out. Its PAW file is pslibrary's, regenerated with an added f projector that was set by agreement with VASP.", "Pr's filled 4f level can really lie above the anions' bands, and narrow the gap greatly. Pr₂O₃'s measured optical gap is 3.9 eV (quoted by Boust et al., arXiv:2110.00400), while in our test HSE06 gave 5.3 with Pr's 4f shell frozen.", "The ground state's values with spin–orbit coupling are our DFT code's without it, plus the changes that VASP finds in r²SCAN, since our DFT code can't add it with our PAW files that hold 4f electrons in the core."], "structure": {"cell": {"a": 6.288, "c": 15.297}, "sites": [["Ra", "6c", 0, 0, 0.2507], ["Pr", "3a", 0, 0, 0], ["Bi", "3b", 0, 0, 0.5], ["O", "18f", 0.0195, 0.4708, 0.246]], "relaxed_in": "r²SCAN", "starting_structure": "a guess, made by putting other elements into another crystal's structure, with its cell estimated from like compounds, by learned potentials and a fit to DFT's volumes"}, "values": {"band_gap_eV": 3.61, "gap_type": "indirect", "valence_top_at": "zone-boundary point k = (0.5, 0, 0.5)", "conduction_bottom_at": "zone-boundary point k = (0, 0.5, 1)", "least_direct_gap_eV": 3.67, "least_direct_gap_at": "zone-boundary point k = (0, 0.5, 1)", "band_gap_with_spin_orbit_eV": 3.63, "least_direct_gap_with_spin_orbit_eV": 3.69}, "ground_state": {"method": "r²SCAN", "program": "our DFT code", "energy_above_hull_meV_per_atom": 0, "band_gap_eV": 2.65, "band_gap_with_spin_orbit_eV": 2.67, "magnetic_order_without_4f_moments": "none"}, "repeats": [{"of": "relaxation and ground state", "report": ["VASP relaxed Ra₂PrBiO₆ again in r²SCAN, from our DFT code's structure but with its own starting spins, with VASP's own PAW files and energies of the elements. Our DFT code's values are in brackets.", "It has space group R-3, with a = 6.285 Å (6.288 Å), c = 15.300 Å (15.297 Å), and no atom shifted by more than 0.008 Å within the cell.", "Formation energy: −2.521 eV per atom (−2.512).", "Volume: 17.45 Å³ per atom (17.46).", "Gap in HSE06: 3.53 eV (3.61).", "Gap in r²SCAN: 2.61 eV (2.65).", "For the gap, VASP ran HSE06 on a coarse k-mesh. Its gap is corrected by the change in our DFT code's from that mesh to the ground state's, which is under 0.01 eV.", "VASP holds the 4f electrons of Pr in the core too. The f projector that our DFT code uses there was set by agreement with VASP, so this repeat isn't wholly independent."], "run_times": {"this_calculation": ["The learned potential PET-OMat, finite-difference Hessian to precondition DFT's relaxation (10 atoms): 11 s on 4 vCPUs (AMD EPYC).", "Our DFT code, HSE06 single point with band energies (10 atoms, 16 k-points, bands at 2 k-points): 39 s on 16 vCPUs (Intel Xeon)."]}}], "notes_on_the_results": {"notes": ["The gap with spin–orbit coupling is HSE06's, plus the 0.02 eV that the coupling adds to the gap in VASP's r²SCAN on this structure. That is only an estimate. The least direct gap with it is estimated in the same way. The coupling can't be added in our DFT code, since our PAW files with 4f electrons in the core are only scalar-relativistic."]}, "run_times": {"this_property": ["Our DFT code, HSE06 single point with band energies (10 atoms, 4×4×4 k-mesh, bands at 2 k-points): 2.4 min on 16 vCPUs (Intel Xeon)."]}}